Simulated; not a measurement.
{"molecule": "HfF3", "what": "The cross section and rate for the ionisation of hafnium trifluoride by electrons, with its polarisability, in the gas", "formula": "F3Hf", "about": "Each species is calculated as one molecule in vacuum, in its lowest form found. Molecules are chosen to fill series, and some have never been made.", "series": ["The ions of MF3, in the gas", "The ions of HfF2X, in the gas", "The ions of HfX3, in the gas", "The ions of HfCp₃₋ₙFₙ, in the gas", "The ions of HfH₃₋ₙFₙ, in the gas", "The ions of HfMe₃₋ₙFₙ, in the gas", "The ions of HfFₙ, in the gas", "The ions of HfF₃₋ₙClₙ, in the gas", "The ions of HfF₃₋ₙ(NH2)ₙ, in the gas", "The ions of HfF₃₋ₙ(NMe2)ₙ, in the gas", "The ions of HfF₃₋ₙ(OH)ₙ, in the gas"], "method": {"structure": "The lowest form found of the neutral, a doublet, from starts that the learned potential OrbMol-v2 proposed. It was relaxed in ωB97X-D3(BJ), in PySCF.", "cross_section": "The binary-encounter-Bethe (BEB) model of Kim and Rudd (Phys. Rev. A 50, 3954), a formula with no fitted constant, on the binding and kinetic energies of Hartree–Fock orbitals from PySCF 2.15.1. Those are in def2-TZVP. The level with the largest share (100%) of the orbital that ωB97X-D3(BJ)'s ion lacks is moved to ωB97M-V's vertical ionisation energy, as is any that lies above that, and the others keep Hartree–Fock's energies, which are often too deep. The rates depend strongly on those levels, so they're rougher than the peak. It's the total over all the ions that a collision gives, but leaves out excitation followed by autoionisation. Orbitals of like energies are listed together. Atoms beyond Ne have that basis uncontracted, and SBKJC core potentials, after Huo and Kim (Chem. Phys. Lett. 319, 576). Ionisation from those cores is left out.", "on_G₀W₀'s_levels": "The same sum, on ωB97X-D3(BJ)'s orbitals in that basis, with their binding energies from PySCF's G₀W₀ (density-fitted, by analytic continuation), and with no level moved. Each estimates a band of the photoelectron spectrum, without spin–orbit coupling, though beyond about 20 eV a real band often breaks up into satellites. Levels that DFT puts deeper than 40 eV only keep DFT's energies, and are marked so. A level's make-up is Löwdin's, in the free atoms' orbitals. Each spin has levels of its own, which only roughly stand for the ion's multiplets.", "dipole_and_polarisability": "ωB97M-V without its VV10 term, in PySCF, with all electrons in x2c-TZVPPall and diffuse functions. The polarisability is the electronic part alone, from the dipole in small static fields."}, "checks_against_measurements": ["On 1 measured peak cross section of a transition metal's compound, BEB on Hartree–Fock's levels is off by 0.30 Å² (2.0%), but that is too few to judge. BEB on G₀W₀'s levels is off by 9.7%.", "The rates, and the cross sections away from the peak, aren't checked.", "On 23 measured first photoelectron bands of transition metals' compounds (mostly closed shells), G₀W₀ is off by a mean of 0.25 eV (2.6%) and at most 0.7 eV, which passes the limit of 5% that was set beforehand. Their deeper levels aren't checked.", "On 16 measured polarisabilities (of hydrides, halides, three metallocenes and OsO4), ωB97M-V is off by a mean of 0.31 Å³ (3.6%), which passes the limit of 6% that was set beforehand, as do its trends. It had no case like this one, so this counts as unchecked."], "vertical_ionisation_energy_eV": {"ωB97M-V": 8.34, "PBE0-D3(BJ)": 8.46, "r²SCAN-D4": 8.49, "B2GP-PLYP-D3(BJ)": 8.38, "CCSD(T)": 8.32}, "Hartree–Fock_orbitals_[binding_eV,kinetic_eV,electrons]": [[8.8, 24.0, 1, "moved to the ionisation energy"], [17.1, 83.1, 8], [17.5, 78.5, 4], [18.4, 79.4, 6], [40.7, 100.0, 4], [42.2, 105.2, 2], [45.4, 44.6, 1], [46.8, 42.8, 1], [47.6, 50.9, 4], [83.0, 33.1, 2], [715.0, 1013.4, 6]], "BEB_cross_section_Å²": {"10 eV": 0.206, "12 eV": 0.441, "15 eV": 0.722, "20 eV": 1.45, "30 eV": 3.33, "50 eV": 5.2, "70 eV": 6.04, "100 eV": 6.41, "200 eV": 5.82, "500 eV": 3.83, "1000 eV": 2.44}, "its_peak": {"eV": 108, "Å²": 6.42}, "BEB_rate_coefficient_for_Maxwellian_electrons_m³_per_s": {"kT = 2 eV": {"value": 2.1e-16, "with_the_methods'_highest_and_lowest_ionisation_energies": [1.9e-16, 2.1e-16]}, "kT = 3 eV": {"value": 1.2e-15, "with_the_methods'_highest_and_lowest_ionisation_energies": [1.1e-15, 1.2e-15]}, "kT = 5 eV": {"value": 6.6e-15, "with_the_methods'_highest_and_lowest_ionisation_energies": [6.3e-15, 6.6e-15]}, "kT = 10 eV": {"value": 3.4e-14, "with_the_methods'_highest_and_lowest_ionisation_energies": [3.4e-14, 3.4e-14]}}, "on_G₀W₀'s_levels": {"G₀W₀_levels_[binding_eV,kinetic_eV,electrons,make-up]": [[8.2, 23.8, 1, "54% Hf 5d, 43% Hf 6s"], [15.1, 84.6, 8, "98% F 2p"], [15.5, 78.5, 4, "90% F 2p"], [16.3, 79.3, 6, "87% F 2p"], [35.5, 106.9, 4, "86% F 2s"], [36.3, 106.3, 2, "88% F 2s"], [42.1, 43.7, 2, "100% Hf 5p", "DFT's"], [42.9, 45.2, 4, "90% Hf 5p", "DFT's"], [74.5, 33.6, 2, "99% Hf 5s", "DFT's"], [673.5, 1012.9, 6, "100% F 1s", "DFT's"]], "BEB_cross_section_Å²": {"10 eV": 0.232, "12 eV": 0.476, "15 eV": 0.763, "20 eV": 2.12, "30 eV": 4.31, "50 eV": 6.44, "70 eV": 7.32, "100 eV": 7.66, "200 eV": 6.82, "500 eV": 4.43, "1000 eV": 2.8}, "its_peak": {"eV": 102, "Å²": 7.66}, "BEB_rate_coefficient_for_Maxwellian_electrons_m³_per_s": {"kT = 2 eV": 2.5e-16, "kT = 3 eV": 1.5e-15, "kT = 5 eV": 8.5e-15, "kT = 10 eV": 4.4e-14}, "agreement": "Its first level, at 8.20 eV, is 1% below ωB97M-V's vertical ionisation energy without its spin–orbit shift. Its peak is 19% above that on Hartree–Fock's levels, and its rate at kT = 3 eV is 22% above theirs."}, "in_ωB97M-V": {"dipole_moment_D": 0.0, "mean_polarisability_Å³": 6.78}, "atoms_in_ωB97X-D3(BJ)_Å": "Hf 0.000 0.000 0.000; F 0.922 -1.118 -1.246; F 0.020 1.898 -0.223; F -0.940 -0.779 1.470", "run_times": ["ωB97X-D3(BJ) relaxations of a neutral species, with its vibrations, and its single points in four functionals and with spin–orbit coupling, and its ions at that structure, its Hartree–Fock orbitals and its dipole in small fields, in PySCF (4 atoms): 460 s on 4 vCPUs (AMD EPYC).", "ωB97X-D3(BJ) single points of a neutral and its cation, with the neutral's Hartree–Fock orbitals and G0W0 levels, in PySCF (4 atoms): 33 s on 4 vCPUs (AMD EPYC)."]}